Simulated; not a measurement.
{"material": "amorphous La₀.₅Si₀.₅O₁.₅N₀.₁₇ on monolayer MoTe₂", "family": "amorphous insulators on monolayer channels", "design": {"channel": "MoTe2", "host": "Si", "guest": "La", "share": 0.5, "nitrogen": 0.1}, "what": "one periodic stack of amorphous La₀.₅Si₀.₅O₁.₅N₀.₁₇ and monolayer MoTe₂, with two interfaces", "formula": "La27Mo12H8N9O85Si27Te24", "method": "A stack is periodic, with one perfect trigonal prismatic sheet of 12 formula units between the two faces of a film of the insulator. The film was melted and quenched alone by the learned potential PET-MAD, with every mass set to 25 u, and four hydrogens on each face, which extra anions balance (two H₂O in an oxide). Restraints kept it within 21 Å, the anions apart, and each hydrogen on an anion near its face. That potential, with D3's dispersion, laid the sheet on the film and set the stack's height. Then r²SCAN+rVV10 relaxed its atoms for up to about eight steps at Γ, and r²SCAN at one other k-point lined up the sheet and the film's middle by the potentials at their atoms. The insulator's edges are medians over 6 cells of the glass alone, which PET-MAD quenched and r²SCAN relaxed. They are from PBE0 with 1/ε∞ of exact exchange, in one snapshot of PET-MAD's zero-point and 300 K vibrations. The sheet is cut from the 2H crystal, as r²SCAN+rVV10 relaxes that. Its edges are the free sheet's in HSE06, each moved as spin–orbit coupling moves r²SCAN's. The code is our DFT code, but for the crystal, the spin–orbit shifts and the glass's ε∞, which are VASP's.", "check_against_measurements": {"summary": "This method failed its check, against 20 barriers for holes by photoemission on MoS₂ and WS₂ of one or more layers. A change of insulator was 1.31 eV off (root mean square), where 0.5 was allowed and predicting no change gives 1.28. The values were 1.0 eV off, and the worst, one each of TiO₂ and ZnO, 2.5 eV. Three changes of channel on silica were 0.95 eV off, against 0.57. Six conduction edges by internal photoemission were from 0.4 eV too low to 1.4 eV too high. These figures are from before hydrogen was tethered to the anions in the melt. The channel's gap, which the barrier for electrons subtracts, is unchecked, as are the density, the permittivity and the bonds.", "properties": {}}, "caveats": ["The barriers rest on the dipoles of the film's faces, which the potential and the assumed amount of hydrogen set, and the standard errors leave that out. The potential feels no long-range field, and nothing keeps a film unpolarised. So a stack's barriers are for the film's middle, between faces whose own can differ by 2 eV. An insulator that is grown on a sheet may meet it quite differently, and its screening of the sheet's gap isn't included.", "A stack has a gap if r²SCAN gives it over 0.3 eV at its one k-point. The others are averaged in, and the mean is unsound if they are the majority.", "By our own rule, a cell is partly crystallised if its cations' strongest Bragg peak is over half a perfect crystal's. Glassy ones have 0.15 to 0.4 of it, and some lie between.", "The hybrid's gaps of these glasses can miss those of real films by about 2 eV either way. Silica's is 9.9 eV against a measured 8.9 (Afanas'ev and Stesmans, 2000).", "The quick quench leaves defects in some films, such as molecules of water, or silicon with under four anions."], "against_photoemission": "This very pair wasn't compared. In the check's SiO₂ on multilayer MoTe₂, the insulator's conduction edge over the channel's valence edge is 0.28 eV below one group's measured value. Nitrogen moves the valence edge, and this design may miss by another amount.", "this_stack": {"electron_barrier_ev": 1.947, "hole_barrier_ev": 2.409, "r2scan_gap_at_one_k_point_ev": 1.082}, "mean_of_all_stacks": {"electron_barrier_ev": 2.622, "hole_barrier_ev": 1.726, "percent_with_a_gap": 100.0}, "partly_crystallised": false, "strongest_bragg_peak_of_the_cations": 0.152, "closest_pair_across_without_hydrogen": {"atoms": "Te–O", "angstrom": 2.92}, "hydrogens_on_no_anion": 0, "oxygens_with_two_or_more_hydrogens": 0, "silicons_with_under_four_anions": 0, "quench_ps": 15.0, "structure_from_learned_potential": {"lattice_angstrom": [[12.271, 0.0, 0.0], [-6.135, 10.627, 0.0], [0.0, 0.0, 26.742]], "sites_fractional": [["Mo", 0.1575, 0.6624, 0.06], ["Te", 0.8222, 0.3286, 0.9918], ["Te", 0.8215, 0.3269, 0.1266], ["Mo", 0.3177, 0.9902, 0.0597], ["Te", 0.9895, 0.6608, 0.994], ["Te", 0.9876, 0.6613, 0.1261], ["Mo", 0.1535, 0.1599, 0.0593], ["Te", 0.8217, 0.827, 0.9911], ["Te", 0.8202, 0.8281, 0.1253], ["Mo", 0.3222, 0.4964, 0.0584], ["Te", 0.9892, 0.1619, 0.9911], ["Te", 0.9871, 0.16, 0.126], ["Mo", 0.4883, 0.8272, 0.0578], ["Te", 0.1541, 0.4951, 0.992], ["Te", 0.156, 0.4944, 0.1253], ["Mo", 0.4884, 0.3292, 0.059], ["Te", 0.1538, 0.9938, 0.9913], ["Te", 0.1529, 0.9925, 0.1265], ["Mo", 0.6549, 0.6596, 0.0583], ["Te", 0.319, 0.3273, 0.9927], ["Te", 0.322, 0.3301, 0.1247], ["Mo", 0.8218, 0.9948, 0.0579], ["Te", 0.4892, 0.66, 0.9904], ["Te", 0.4894, 0.6618, 0.1254], ["Mo", 0.6553, 0.1619, 0.0589], ["Te", 0.3202, 0.8259, 0.991], ["Te", 0.3243, 0.8279, 0.1265], ["Mo", 0.8198, 0.4928, 0.0597], ["Te", 0.4823, 0.1578, 0.9941], ["Te", 0.4871, 0.1604, 0.1258], ["Mo", 0.9876, 0.8289, 0.0591], ["Te", 0.6549, 0.4924, 0.991], ["Te", 0.6539, 0.4939, 0.1264], ["Mo", 0.9879, 0.3275, 0.059], ["Te", 0.6552, 0.9958, 0.9907], ["Te", 0.655, 0.9938, 0.1248], ["O", 0.5812, 0.5085, 0.5663], ["O", 0.5696, 0.5869, 0.4774], ["O", 0.6617, 0.2568, 0.4561], ["La", 0.3732, 0.9033, 0.3656], ["O", 0.5597, 0.1427, 0.769], ["La", 0.1337, 0.6366, 0.5397], ["O", 0.8369, 0.7622, 0.5244], ["O", 0.9126, 0.4287, 0.6696], ["O", 0.8199, 0.3676, 0.8099], ["Si", 0.3595, 0.3247, 0.3096], ["O", 0.9727, 0.9806, 0.3758], ["N", 0.1164, 0.4168, 0.3246], ["O", 0.7213, 0.0962, 0.4935], ["O", 0.3646, 0.7372, 0.5838], ["O", 0.8596, 0.3024, 0.31], ["La", 0.3047, 0.5541, 0.358], ["Si", 0.5482, 0.7064, 0.4876], ["O", 0.2084, 0.1669, 0.2238], ["Si", 0.341, 0.5961, 0.7329], ["O", 0.2088, 0.1324, 0.5815], ["O", 0.8955, 0.1322, 0.6784], ["O", 0.1709, 0.4757, 0.5221], ["O", 0.8761, 0.7666, 0.4295], ["O", 0.7577, 0.3911, 0.379], ["O", 0.9117, 0.7484, 0.3403], ["O", 0.3536, 0.0942, 0.8528], ["O", 0.4206, 0.3193, 0.9016], ["La", 0.402, 0.4681, 0.8477], ["O", 0.7322, 0.8103, 0.3649], ["O", 0.4522, 0.6822, 0.8488], ["O", 0.027, 0.4358, 0.2359], ["Si", 0.5037, 0.4647, 0.5146], ["O", 0.3374, 0.4284, 0.2822], ["O", 0.4164, 0.9585, 0.6313], ["La", 0.0196, 0.6633, 0.3917], ["N", 0.9399, 0.5328, 0.3109], ["O", 0.5132, 0.2858, 0.6963], ["Si", 0.119, 0.1974, 0.7844], ["O", 0.2201, 0.6997, 0.3697], ["O", 0.0037, 0.7054, 0.4901], ["O", 0.4123, 0.3793, 0.3648], ["N", 0.7343, 0.4855, 0.6252], ["O", 0.2907, 0.5124, 0.681], ["La", 0.4348, 0.2548, 0.421], ["La", 0.4943, 0.1846, 0.624], ["La", 0.6635, 0.7731, 0.8088], ["La", 0.0604, 0.8194, 0.8442], ["La", 0.06, 0.1931, 0.3758], ["O", 0.7936, 0.7405, 0.7283], ["Si", 0.2841, 0.4899, 0.4881], ["O", 0.645, 0.1615, 0.6583], ["Si", 0.9464, 0.7974, 0.4833], ["O", 0.0127, 0.7619, 0.7593], ["O", 0.6129, 0.809, 0.4455], ["La", 0.505, 0.7113, 0.6357], ["O", 0.7893, 0.5359, 0.7568], ["O", 0.7166, 0.2695, 0.5528], ["Si", 0.6424, 0.8606, 0.3884], ["O", 0.622, 0.5915, 0.8432], ["O", 0.8914, 0.4655, 0.4604], ["Si", 0.5247, 0.2179, 0.2986], ["O", 0.2269, 0.1855, 0.3193], ["Si", 0.9521, 0.9896, 0.8055], ["La", 0.5488, 0.9759, 0.7229], ["La", 0.962, 0.7295, 0.2588], ["Si", 0.6576, 0.568, 0.6221], ["O", 0.1832, 0.7642, 0.6157], ["La", 0.7184, 0.3251, 0.727], ["O", 0.4816, 0.1593, 0.3544], ["O", 0.0582, 0.9455, 0.4841], ["O", 0.2445, 0.4381, 0.4319], ["O", 0.5069, 0.0862, 0.5224], ["O", 0.0589, 0.9734, 0.652], ["Si", 0.8755, 0.6715, 0.7332], ["O", 0.914, 0.6313, 0.8834], ["La", 0.3675, 0.1246, 0.767], ["Si", 0.1846, 0.1087, 0.6412], ["La", 0.0496, 0.14, 0.5373], ["O", 0.3007, 0.8792, 0.5381], ["La", 0.347, 0.7708, 0.824], ["N", 0.8463, 0.9957, 0.7652], ["O", 0.8486, 0.9607, 0.5704], ["O", 0.4429, 0.2797, 0.2773], ["O", 0.5123, 0.817, 0.3593], ["La", 0.7212, 0.4787, 0.8451], ["O", 0.9356, 0.6591, 0.6765], ["O", 0.3956, 0.6427, 0.4875], ["O", 0.5731, 0.9261, 0.8041], ["O", 0.4328, 0.7422, 0.7153], ["O", 0.4955, 0.0918, 0.2666], ["Si", 0.7994, 0.3447, 0.428], ["O", 0.0884, 0.0482, 0.7673], ["O", 0.8526, 0.2497, 0.4184], ["O", 0.1849, 0.4169, 0.8675], ["O", 0.6206, 0.772, 0.5398], ["O", 0.6673, 0.3357, 0.2911], ["La", 0.0386, 0.4473, 0.8197], ["O", 0.2307, 0.5835, 0.7691], ["O", 0.5391, 0.5361, 0.6573], ["La", 0.7654, 0.1072, 0.6086], ["O", 0.191, 0.2351, 0.6646], ["O", 0.4182, 0.9212, 0.4475], ["O", 0.9524, 0.5534, 0.5851], ["La", 0.3918, 0.3792, 0.708], ["N", 0.6063, 0.2557, 0.8831], ["Si", 0.8073, 0.1103, 0.4434], ["Si", 0.6523, 0.1774, 0.5066], ["N", 0.0181, 0.1331, 0.281], ["O", 0.502, 0.3204, 0.8128], ["O", 0.5377, 0.3638, 0.4934], ["Si", 0.0012, 0.4312, 0.2955], ["N", 0.0398, 0.2608, 0.7544], ["O", 0.9126, 0.2487, 0.8665], ["Si", 0.8863, 0.5303, 0.6414], ["Si", 0.4619, 0.2387, 0.867], ["O", 0.9352, 0.1151, 0.458], ["La", 0.7759, 0.4868, 0.5329], ["Si", 0.1265, 0.0862, 0.2746], ["O", 0.0369, 0.1301, 0.8368], ["Si", 0.8751, 0.8343, 0.3749], ["La", 0.1469, 0.3452, 0.2375], ["La", 0.0735, 0.3437, 0.6637], ["O", 0.2927, 0.0883, 0.6694], ["O", 0.7787, 0.6716, 0.2333], ["Si", 0.7639, 0.81, 0.563], ["O", 0.2043, 0.142, 0.426], ["O", 0.269, 0.2836, 0.7841], ["La", 0.1628, 0.8567, 0.6912], ["La", 0.7009, 0.1479, 0.8367], ["Si", 0.8002, 0.393, 0.3203], ["N", 0.8962, 0.8587, 0.8381], ["Si", 0.3815, 0.9758, 0.4939], ["O", 0.3539, 0.4176, 0.5158], ["O", 0.3161, 0.9107, 0.7505], ["N", 0.7318, 0.7269, 0.6155], ["Si", 0.3285, 0.8432, 0.5966], ["O", 0.9824, 0.2353, 0.5874], ["O", 0.7262, 0.0135, 0.3987], ["O", 0.6579, 0.9141, 0.6541], ["O", 0.1685, 0.8979, 0.4042], ["La", 0.8536, 0.9092, 0.677], ["O", 0.7762, 0.1679, 0.7499], ["O", 0.4317, 0.5497, 0.759], ["Si", 0.1744, 0.0028, 0.4423], ["Si", 0.8892, 0.1398, 0.7409], ["O", 0.3088, 0.0494, 0.4746], ["O", 0.1362, 0.672, 0.8484], ["O", 0.0984, 0.9452, 0.2722], ["H", 0.9277, 0.0756, 0.27], ["H", 0.513, 0.1016, 0.2312], ["H", 0.2908, 0.1758, 0.2202], ["H", 0.6926, 0.645, 0.2258], ["H", 0.1361, 0.3444, 0.8884], ["H", 0.9556, 0.1999, 0.8645], ["H", 0.6218, 0.2506, 0.92], ["H", 0.9803, 0.6098, 0.8864]]}, "structure_after_r2scan": {"lattice_angstrom": [[12.271, 0.0, 0.0], [-6.135, 10.627, 0.0], [0.0, 0.0, 26.742]], "sites_fractional": [["Mo", 0.1597, 0.717, 0.0554], ["Te", 0.8141, 0.3819, 0.9864], ["Te", 0.8153, 0.3844, 0.1253], ["Mo", 0.3011, 0.0382, 0.0563], ["Te", 0.982, 0.7188, 0.9926], ["Te", 0.9813, 0.7177, 0.1171], ["Mo", 0.1578, 0.2159, 0.055], ["Te", 0.8127, 0.8841, 0.9848], ["Te", 0.8132, 0.8838, 0.1243], ["Mo", 0.3021, 0.5414, 0.0557], ["Te", 0.9816, 0.2172, 0.992], ["Te", 0.9819, 0.2173, 0.1184], ["Mo", 0.4809, 0.8942, 0.0558], ["Te", 0.1471, 0.5502, 0.9852], ["Te", 0.1477, 0.5515, 0.1251], ["Mo", 0.4803, 0.3938, 0.0562], ["Te", 0.1475, 0.0502, 0.9848], ["Te", 0.1432, 0.0472, 0.1243], ["Mo", 0.6585, 0.717, 0.055], ["Te", 0.3147, 0.386, 0.9869], ["Te", 0.3137, 0.3847, 0.1236], ["Mo", 0.8038, 0.0398, 0.0553], ["Te", 0.4799, 0.7168, 0.9921], ["Te", 0.4812, 0.7168, 0.1186], ["Mo", 0.6585, 0.216, 0.0566], ["Te", 0.3144, 0.8842, 0.9862], ["Te", 0.314, 0.883, 0.1251], ["Mo", 0.8029, 0.5385, 0.0553], ["Te", 0.479, 0.2161, 0.9953], ["Te", 0.48, 0.2154, 0.1196], ["Mo", 0.9793, 0.8956, 0.0546], ["Te", 0.6458, 0.5476, 0.9859], ["Te", 0.6479, 0.5504, 0.1246], ["Mo", 0.9821, 0.3952, 0.0558], ["Te", 0.6471, 0.0501, 0.9864], ["Te", 0.6479, 0.0492, 0.1253], ["O", 0.5355, 0.4823, 0.581], ["O", 0.5746, 0.5469, 0.4867], ["O", 0.6625, 0.2443, 0.4586], ["La", 0.3941, 0.9054, 0.3673], ["O", 0.5453, 0.123, 0.7663], ["La", 0.1198, 0.6156, 0.5369], ["O", 0.8437, 0.7496, 0.5208], ["O", 0.9039, 0.4084, 0.6675], ["O", 0.8046, 0.3439, 0.8074], ["Si", 0.3837, 0.3298, 0.3151], ["O", 0.9921, 0.986, 0.3744], ["N", 0.1364, 0.421, 0.3252], ["O", 0.7288, 0.0863, 0.4975], ["O", 0.3662, 0.7164, 0.581], ["O", 0.8795, 0.2996, 0.3141], ["La", 0.3229, 0.5581, 0.3598], ["Si", 0.559, 0.6734, 0.4841], ["O", 0.2434, 0.1852, 0.2274], ["Si", 0.3342, 0.5821, 0.7318], ["O", 0.2284, 0.1262, 0.5868], ["O", 0.8914, 0.1127, 0.6789], ["O", 0.1749, 0.4728, 0.5133], ["O", 0.8876, 0.7671, 0.425], ["O", 0.7739, 0.3861, 0.3827], ["O", 0.9361, 0.7571, 0.3364], ["O", 0.331, 0.0698, 0.8528], ["O", 0.3921, 0.29, 0.9023], ["La", 0.3888, 0.451, 0.8494], ["O", 0.7547, 0.8166, 0.3564], ["O", 0.4428, 0.6647, 0.853], ["O", 0.0406, 0.4302, 0.2372], ["Si", 0.4856, 0.4306, 0.5261], ["O", 0.3606, 0.434, 0.2883], ["O", 0.4039, 0.9316, 0.632], ["La", 0.0378, 0.6682, 0.3887], ["N", 0.9534, 0.5289, 0.3122], ["O", 0.5033, 0.2684, 0.6924], ["Si", 0.1083, 0.1837, 0.7857], ["O", 0.237, 0.702, 0.3665], ["O", 0.0131, 0.6983, 0.4828], ["O", 0.4409, 0.3813, 0.3698], ["N", 0.7233, 0.4645, 0.6239], ["O", 0.2907, 0.4929, 0.6811], ["La", 0.4476, 0.2526, 0.4283], ["La", 0.4782, 0.1615, 0.6212], ["La", 0.653, 0.7534, 0.8094], ["La", 0.051, 0.7989, 0.8438], ["La", 0.0794, 0.1988, 0.3792], ["O", 0.7929, 0.727, 0.7293], ["Si", 0.2839, 0.4694, 0.4829], ["O", 0.635, 0.1413, 0.6548], ["Si", 0.9538, 0.7891, 0.4796], ["O", 0.0064, 0.7369, 0.7588], ["O", 0.6279, 0.7586, 0.4372], ["La", 0.5049, 0.6939, 0.6338], ["O", 0.778, 0.5148, 0.7551], ["O", 0.7178, 0.2571, 0.555], ["Si", 0.6565, 0.8446, 0.3874], ["O", 0.6108, 0.5702, 0.8429], ["O", 0.8919, 0.4466, 0.4685], ["Si", 0.5393, 0.2147, 0.3036], ["O", 0.2492, 0.192, 0.3235], ["Si", 0.9439, 0.9746, 0.807], ["La", 0.5392, 0.9567, 0.72], ["La", 0.989, 0.7428, 0.256], ["Si", 0.6516, 0.5517, 0.6269], ["O", 0.1781, 0.7329, 0.6142], ["La", 0.7065, 0.3035, 0.7235], ["O", 0.4956, 0.1595, 0.3597], ["O", 0.0674, 0.9368, 0.483], ["O", 0.2432, 0.4121, 0.4272], ["O", 0.5107, 0.066, 0.5257], ["O", 0.0526, 0.961, 0.6491], ["Si", 0.8684, 0.6512, 0.7327], ["O", 0.9046, 0.5987, 0.8805], ["La", 0.3517, 0.1006, 0.7666], ["Si", 0.1864, 0.0923, 0.6453], ["La", 0.0557, 0.1168, 0.5429], ["O", 0.2978, 0.8594, 0.5379], ["La", 0.3387, 0.7532, 0.8231], ["N", 0.8365, 0.9771, 0.7663], ["O", 0.8487, 0.9433, 0.5694], ["O", 0.4639, 0.2826, 0.2816], ["O", 0.5265, 0.8096, 0.3596], ["La", 0.708, 0.4543, 0.8438], ["O", 0.9258, 0.6383, 0.6754], ["O", 0.4076, 0.6152, 0.4777], ["O", 0.5621, 0.9059, 0.803], ["O", 0.4231, 0.7261, 0.7113], ["O", 0.5041, 0.0846, 0.273], ["Si", 0.8053, 0.332, 0.4324], ["O", 0.0803, 0.0358, 0.7683], ["O", 0.8546, 0.2339, 0.4213], ["O", 0.169, 0.3956, 0.8689], ["O", 0.6267, 0.7559, 0.534], ["O", 0.6837, 0.3261, 0.2944], ["La", 0.0246, 0.429, 0.8213], ["O", 0.2193, 0.5672, 0.7659], ["O", 0.56, 0.5423, 0.6718], ["La", 0.7667, 0.0969, 0.6092], ["O", 0.1959, 0.2185, 0.6704], ["O", 0.4264, 0.9061, 0.4495], ["O", 0.9416, 0.5388, 0.5837], ["La", 0.3978, 0.3722, 0.7129], ["N", 0.5841, 0.2301, 0.8823], ["Si", 0.8162, 0.098, 0.4482], ["Si", 0.6546, 0.1637, 0.5093], ["N", 0.0454, 0.1413, 0.2803], ["O", 0.4827, 0.2991, 0.8136], ["O", 0.5221, 0.3258, 0.512], ["Si", 0.0169, 0.4296, 0.297], ["N", 0.0257, 0.2443, 0.7558], ["O", 0.8917, 0.229, 0.8694], ["Si", 0.8761, 0.5099, 0.64], ["Si", 0.4397, 0.2145, 0.8673], ["O", 0.9478, 0.1094, 0.4616], ["La", 0.7629, 0.4682, 0.5332], ["Si", 0.1557, 0.0971, 0.2764], ["O", 0.0259, 0.1158, 0.838], ["Si", 0.8952, 0.84, 0.371], ["La", 0.1705, 0.352, 0.2402], ["La", 0.0742, 0.3252, 0.6672], ["O", 0.2822, 0.0552, 0.6738], ["O", 0.8159, 0.7174, 0.2289], ["Si", 0.7666, 0.7929, 0.5603], ["O", 0.2194, 0.1383, 0.4282], ["O", 0.2575, 0.2741, 0.7853], ["La", 0.158, 0.8273, 0.6897], ["La", 0.6852, 0.1269, 0.834], ["Si", 0.8165, 0.3877, 0.324], ["N", 0.8909, 0.8434, 0.8396], ["Si", 0.3859, 0.9586, 0.4957], ["O", 0.339, 0.3888, 0.5143], ["O", 0.3029, 0.8871, 0.7515], ["N", 0.7307, 0.7069, 0.612], ["Si", 0.3237, 0.8166, 0.5956], ["O", 0.9916, 0.2199, 0.5897], ["O", 0.7306, 0.9916, 0.4071], ["O", 0.6534, 0.8973, 0.6521], ["O", 0.182, 0.8961, 0.4025], ["La", 0.8486, 0.8911, 0.6767], ["O", 0.7611, 0.1441, 0.7471], ["O", 0.4268, 0.5448, 0.7622], ["Si", 0.1869, 0.9971, 0.4424], ["Si", 0.8776, 0.1198, 0.7413], ["O", 0.3184, 0.0371, 0.4756], ["O", 0.1307, 0.6531, 0.8508], ["O", 0.1295, 0.9566, 0.2718], ["H", 0.9534, 0.0791, 0.2736], ["H", 0.5312, 0.0896, 0.2388], ["H", 0.3295, 0.203, 0.2261], ["H", 0.7313, 0.7016, 0.2318], ["H", 0.1248, 0.3125, 0.8835], ["H", 0.935, 0.1802, 0.8702], ["H", 0.5948, 0.2064, 0.9176], ["H", 0.98, 0.5914, 0.8844]]}, "definitions": "The barrier for holes is the channel's valence edge less the insulator's, and that for electrons is the insulator's conduction edge less the channel's. By our own rule, the glass's valence edge passes over one filled level for every 20 anions, which in oxides usually puts it 0.2 to 0.7 eV under the highest, and with nitrogen can put it further. Its conduction edge passes over up to as many empty levels that are spread over fewer than ten atoms.", "run_times": ["r²SCAN and HSE06 on the channel in our DFT code, 2 runs (3 to 12 atoms): 17 to 235 s each on 16 vCPUs (AMD EPYC, Intel Xeon).", "melt, quench and vibrations of the glass with PET-MAD, 6 runs (101 atoms): 1,865 to 2,825 s each on 4 vCPUs (AMD EPYC).", "r²SCAN relaxation of the glass in our DFT code, 6 runs (101 atoms): 283 to 578 s each on 16 vCPUs (AMD EPYC, Intel Xeon).", "levels of the glass in our DFT code, once with HSE06 and twice with dielectric-dependent PBE0, 6 runs (101 atoms): 199 to 437 s each on 16 vCPUs (AMD EPYC, Intel Xeon).", "melt and quench of the film with PET-MAD, 16 runs (156 atoms): 2,426 to 2,718 s each on 4 vCPUs (AMD EPYC).", "relaxation of the sheet on the film with PET-MAD and D3, 16 runs (192 atoms): 566 to 838 s each on 4 vCPUs (AMD EPYC).", "r²SCAN+rVV10 relaxation of the stack in our DFT code, 16 runs (192 atoms): 123 to 572 s each on 16 vCPUs (AMD EPYC, Intel Xeon)."]}